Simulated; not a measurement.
{"formula": "GdMgZn2", "space_group": "Fm-3m", "property": "plasma frequency and Fermi velocity", "method": {"name": "r²SCAN", "program": "The DFT code and BoltzTraP2 26.3.1", "known_error": "In our tests on 28 metals, its plasma frequencies missed the measured ones by 13% in the median and were mostly too high, most of all in the magnets Fe and FeSn, at 1.7 and 2.6 times the measured."}, "notes": ["BoltzTraP2 interpolated the bands from 144 irreducible k-points. The sums over the Fermi surface are at 300 K, without spin–orbit coupling. The plasma frequency is Drude's, unscreened. All electrons are taken to have one mean free path λ, which isn't calculated. Correlations that make electrons heavier are left out.", "These are the figures of the magnetic order that is given, and can change much with that order.", "The remaining notes are on the crystal's structure and ground state.", "r²SCAN can choose the wrong magnetic order in a metal."], "caution": "The crystal's structure or ground state is in some doubt; see the notes after the results.", "structure": {"cell": {"a": 6.826}, "sites": [["Gd", "4a", 0, 0, 0], ["Mg", "4b", 0.5, 0.5, 0.5], ["Zn", "8c", 0.25, 0.25, 0.25]], "relaxed_in": "r²SCAN", "starting_structure": "a calculated one from the Materials Project"}, "values": {"plasma_frequency_eV": 4.7, "rms_fermi_velocity_1e5_m_per_s": 7.25, "resistivity_times_mean_free_path_1e-16_ohm_m2": 16.5}, "ground_state": {"method": "r²SCAN", "program": "dft", "energy_above_hull_meV_per_atom": 0, "magnetic_order": "antiferromagnetic"}, "notes_on_the_results": {"notes": ["On their own k-mesh, these sums have 0.32 states per eV and atom at the Fermi level.", "The remaining notes are on the crystal's structure and ground state.", "In its magnetic order, a distortion strains the crystal by up to 0.3% and shifts atoms by up to 0.01 Å, which is averaged out in the structure that is given."]}, "run_times": {"this_property": ["r²SCAN single point with band energies, 3 runs (8 atoms, 500 k-points, spin-polarised): from 10 s (bands at 58 k-points) to 20 s (bands at 320 k-points) on 16 vCPUs (Intel Xeon), summing to 46 s.", "BoltzTraP2, band interpolation and Boltzmann transport, 2 runs (8 atoms, 6 bands): 12 s (58 irreducible k-points) and 13 s (144 irreducible k-points) on 4 vCPUs (AMD EPYC).", "Together these used 14 vCPU-minutes."]}}